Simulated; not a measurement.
{"formula": "Ca4Se3S", "space_group": "P4/mmm", "property": "Bader charges", "method": {"name": "r²SCAN+rVV10, with Bader's analysis of the density", "program": "our DFT code", "known_error": "In our tests on over 100 crystals, our DFT code's and VASP's mean charges of an element differed by 0.01 e in the median, and by about 0.3 e at most, in perchlorates, where our DFT code's match a calculation with all the electrons."}, "notes": ["A Bader charge is not an oxidation state: in a salt it's usually smaller, and in an alloy it also counts how the atoms share the space.", "Our own script averages the atoms' charges, and gives any maximum of the density on a bond between two like atoms of a non-metal or metalloid to those atoms.", "The remaining notes are on the crystal's structure and ground state.", "The gap in r²SCAN+rVV10 is typically 20 to 30% too narrow, by our tests."], "values": {"mean_charges_e": {"Ca": 1.5, "Se": -1.49, "S": -1.54}, "mean_basin_volumes_Å3": {"Ca": 13.6, "Se": 37.1, "S": 34.6}}, "structure": {"cell": {"a": 4.139, "c": 11.698}, "sites": [["Ca", "1a", 0, 0, 0], ["Ca", "1b", 0, 0, 0.5], ["Ca", "2h", 0.5, 0.5, 0.2556], ["Se", "1c", 0.5, 0.5, 0], ["Se", "2g", 0, 0, 0.2518], ["S", "1d", 0.5, 0.5, 0.5]], "relaxed_in": "r²SCAN+rVV10", "starting_structure": "a calculated one from the Open Quantum Materials Database"}, "ground_state": {"method": "r²SCAN+rVV10", "program": "our DFT code", "energy_above_hull_meV_per_atom": 9, "magnetic_order": "none"}, "run_times": {"this_property": ["Our DFT code, r²SCAN+rVV10 single point with Bader charges (8 atoms, 196 k-points): 13 s on 4 vCPUs (AMD EPYC)."]}}